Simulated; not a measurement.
{"formula": "C16H16CdO10S", "space_group": "C2", "property": "spin–orbit splittings at the band edges", "method": {"name": "r²SCAN with spin–orbit coupling", "program": "dft", "known_error": "In our tests on 11 semiconductors with no atom heavier than tellurium, r²SCAN's split-off energies were typically 5% under the measured ones (in Carrier and Wei, arXiv:cond-mat/0403409), while its gaps are usually too narrow, and its spin splittings have had only one test against measurement (Sakano et al., arXiv:1205.3005)."}, "notes": ["The bands, and so the gap, were made self-consistent with spin–orbit coupling, with no atom moved.", "Coordinates of k are in the reciprocal axes of the conventional cell.", "The remaining notes are on the crystal's structure and ground state.", "The gap in r²SCAN+rVV10 is typically 20 to 30% too narrow, by our tests."], "structure": {"cell": {"a": 11.916, "b": 5.271, "c": 14.355, "beta": 111.28}, "sites": [["Cd", "2a", 0, -0.0322, 0], ["H", "4c", 0.0182, 0.5575, 0.8891], ["H", "4c", 0.0594, 0.593, 0.3642], ["H", "4c", 0.0604, 0.2828, 0.7586], ["H", "4c", 0.1528, 0.6731, 0.9273], ["H", "4c", 0.1275, 0.9809, 0.3099], ["H", "4c", 0.1662, 0.922, 0.7832], ["H", "4c", 0.2121, 0.106, 0.8942], ["H", "4c", 0.25, 0.791, 0.5644], ["C", "4c", 0.0355, 0.5706, 0.6484], ["C", "4c", 0.0887, 0.7137, 0.5942], ["C", "4c", 0.1034, 0.3941, 0.7177], ["C", "4c", 0.1676, 0.3091, 0.1079], ["C", "4c", 0.2101, 0.6825, 0.6085], ["C", "4c", 0.2248, 0.3619, 0.7315], ["C", "4c", 0.2218, 1.0086, 0.322], ["C", "4c", 0.2437, 0.0139, 0.8398], ["O", "4c", 0.0655, 0.2975, 0.1151], ["O", "4c", 0.0666, 0.7128, 0.9105], ["O", "4c", 0.0809, 0.0595, 0.4639], ["O", "4c", 0.2003, 0.1497, 0.057], ["O", "4c", 0.2013, 0.6906, 0.2043], ["S", "2b", 0, 0.922, 0.5]], "relaxed_in": "r²SCAN+rVV10", "starting_structure": "a measured one from the Crystallography Open Database"}, "values": {"r²SCAN_gap_without_the_coupling_eV": 3.83, "r²SCAN_gap_with_the_coupling_eV": 3.83, "valence_top_at": "near k = (0, 0.5, 0.08)", "conduction_bottom_at": "near k = (0.04, 0.42, −0.02)", "valence_spin_splitting_meV": 0, "conduction_spin_splitting_meV": 0}, "ground_state": {"method": "r²SCAN+rVV10", "program": "dft", "energy_above_hull_meV_per_atom": 216, "magnetic_order": "none"}, "notes_on_the_results": {"notes": ["Without the coupling, neither edge is a threefold level that lies clear of the other bands, so no split-off energy is given.", "Spins at the valence edge: the band's two branches lie within 1 meV of each other. The edge is a valley away from the k-points at which time reversal makes them meet, so it has no linear coefficient.", "Spins at the conduction edge: the band's two branches lie within 1 meV of each other. The edge is a valley away from the k-points at which time reversal makes them meet, so it has no linear coefficient.", "The remaining notes are on the crystal's structure and ground state.", "Its volume ends 5% smaller than in the measured structure from which it began. The calculation leaves out thermal and zero-point expansion."]}, "run_times": {"this_property": ["r²SCAN single point, 2 runs (44 atoms): 10 s (30 k-points) and 33 s (120 k-points) on 16 vCPUs (AMD EPYC).", "r²SCAN single point with band energies, 3 runs (44 atoms, 30 k-points): from 17 s (bands at 28 k-points) to 31 s (bands at 65 k-points) on 16 vCPUs (AMD EPYC), summing to 71 s.", "r²SCAN+SOC single point with band energies (44 atoms, 30 k-points, with a search for the band edges over many further k-points): 77 s on 16 vCPUs (AMD EPYC).", "Together these used 51 vCPU-minutes."]}}